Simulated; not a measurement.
{"subject": "Diffusion of one Mn adatom on bare α-quartz SiO₂(0001), closed by siloxane bridges", "series": ["Adatoms on bare α-quartz SiO₂(0001), closed by siloxane bridges, in which the adatom changes", "Mn adatoms on bare faces of compounds and semiconductors, in which the substrate changes"], "substrate": "The cell has H₁₄O₇₇Si₃₅ and one adatom, in 12.88 × 12.88 Å at 120°, and is 23.4 Å high. The slab was cut from the bulk crystal, with five planes of Si. Its lowest layers are held at the bulk's places, and their cut bonds are capped with OH. Its top was annealed with the learned potential PET-MAD-S 1.6, and r²SCAN+rVV10 then chose among several forms. Its lattice constants are r²SCAN+rVV10's. Its highest filled level lies at its back. The clean slab was relaxed in each semilocal method, also from one random shake, which found nothing lower by over 0.02 eV.", "method": {"r²SCAN+rVV10": "Plane-wave PAW in the DFT code, with a cutoff of 570 eV (the middle of a smooth one), 2 × 2 k-points centred on Γ, Gaussian smearing of 0.01 eV extrapolated to zero, and a dipole correction. Spin is collinear, with a free moment. Each site and saddle is converged to 0.03 eV/Å on DFT's own forces, and each saddle's DFT curvature along its path is negative or nearly zero, unless a doubt says otherwise. Forces had an SCF tolerance of 1e-6 eV an atom, which is looser than the default. Each energy had the default, and the program's search for lower electronic states.", "rev-vdW-DF2": "Converged in the same way in the same cell, with a cutoff of 510 eV. r²SCAN+rVV10's points didn't give its barriers, so it had a search of its own, from those paths.", "PBEsol": "Converged in the same way in the same cell, with a cutoff of 510 eV. r²SCAN+rVV10's points didn't give its barriers, so it had a search of its own, from those paths.", "HSE06+D3(BJ)": "Single points on r²SCAN+rVV10's structures, at 510 eV, with the search for lower electronic states. D3 has its published weights, under which its coefficients can jump along a path, so the barriers are HSE06's without it. Only each route's highest saddle was repeated.", "search": "The learned potential PET-OMat-S v1.0.0, corrected to this case's 481 r²SCAN+rVV10 points, proposed the structures. From 18 unlike places it found 27 sites and traced 57 paths between sites. Exchange with the surface's atoms isn't covered. Every energy here is DFT's, but which sites a saddle joins, and the stability of each point in other directions, rest on that corrected potential. Routes that stop at a minimum beneath the surface weren't sought.", "left_out": "The energies have no zero-point or thermal part, and no spin–orbit coupling. The cell is neutral, and the surface has no defects but those named."}, "known_errors": ["Against 87 measured barriers on flat faces, mostly of metals, r²SCAN+rVV10's median error is 26% (0.08 eV), more often too high than too low, which misses our mark of 20%. Between cases that share an adatom or a substrate and differ by over 0.1 eV, it has the right order in 169 of 186 pairs, with a mean error of 47% of the mean difference. The measurements have errors too, and those of different laboratories sometimes differ severalfold. Only 9 of them aren't on metals (Ge(001), Si(001), TiO2(110), graphene), and there the median error is 31% (0.09 eV), or 26% in PBEsol.", "Against 26 measured adsorption energies of metal atoms, nearly all on metals, r²SCAN+rVV10's median error is 26% (0.53 eV; always guessing the measured median gives 15%), and it binds too strongly in 21. That misses our mark of 10%.", "A harder search from other starts, begun on another potential, was made for 19 random cases of this sort (4 slower ones, on the less symmetric faces above all, had not ended, and may do worse). It changed 1 of 18 barriers by over 0.03 eV (+0.12 eV), and 3 more had a value in only one of the searches. Rearranged structures are only met by chance, and it met one over 0.1 eV below the usual search's lowest in 4 of those cases. In one its lowest site was 0.1 eV (3%) lower.", "Thicker or wider slabs of this sort weren't tried with an adatom."], "meanings": "An adsorption energy is from the clean slab and the free atom, and is negative where the atom binds. A barrier for hopping is the highest saddle on the lowest route that was found from the adatom's lowest site to a copy of it, less that site's energy. A structure counts as rearranged, and not as a site, if an atom of the slab has left its place, or if the adatom lies over 2 Å below where it would touch the slab from above (by covalent radii).", "doubts": ["Some of these results are doubtful; see the notes after them."], "energies_eV": {"adsorption energy": {"r²SCAN+rVV10": -0.126, "rev-vdW-DF2": -0.128, "PBEsol": -0.034, "HSE06+D3(BJ)": -0.31}}, "not_found": ["r²SCAN+rVV10 has no barrier for hopping in the easiest direction, as it didn't converge on the starting site.", "rev-vdW-DF2 has no barrier for hopping in the easiest direction, as it didn't converge on the starting site.", "PBEsol has no barrier for hopping in the easiest direction, as it didn't converge on the starting site.", "r²SCAN+rVV10 has no barrier for hopping in any other direction, as it didn't converge on the starting site.", "rev-vdW-DF2 has no barrier for hopping in any other direction, as it didn't converge on the starting site.", "PBEsol has no barrier for hopping in any other direction, as it didn't converge on the starting site."], "agreement_between_methods": ["The adsorption energy spans 0.276 eV among these 4 methods, or 185% of their mean size.", "They agree on the sign of each energy that more than one of them gives."], "sites_and_saddles_in_r²SCAN+rVV10": {"lowest site": {"nearest_neighbours_A": "1 O at 3.73, 1 O at 3.77, 1 O at 3.78, 1 O at 4.27, 1 O at 4.36, 1 O at 4.63, 2 Si at 4.65, 1 Si at 4.69, 1 Si at 4.71", "height_over_the_clean_slab's_outermost_atom_A": 3.15, "most_displaced_atom_of_the_slab": "O, by 0.01 Å", "adatom's_Bader_charge_e": 0.05, "adatom's_Hirshfeld_moment_muB": 5.02, "cell's_moment_muB": 5.0, "highest_filled_and_lowest_empty_level_at_the_sampled_k_points_from_the_vacuum_eV": {"r²SCAN+rVV10": [-4.5, -2.7], "HSE06+D3(BJ)": [-4.66, -2.11]}, "atoms_around_the_adatom_A": "Mn 0.00 0.00 0.00; O 0.51 -1.93 -3.15; O 1.57 1.15 -3.23; O -1.60 0.54 -3.38; O -0.41 2.85 -3.15; O -2.11 -2.04 -3.23"}, "other site 1": {"energy_over_the_lowest_site_eV": 0.01, "nearest_neighbours_A": "1 O at 3.73, 1 O at 4.16, 1 O at 4.17, 1 Si at 4.39, 1 O at 4.48, 1 O at 4.49, 1 O at 4.60, 1 Si at 4.61", "height_over_the_clean_slab's_outermost_atom_A": 3.39, "most_displaced_atom_of_the_slab": "O, by 0.02 Å", "adatom's_Bader_charge_e": 0.04, "adatom's_Hirshfeld_moment_muB": 5.02, "cell's_moment_muB": 5.0, "highest_filled_and_lowest_empty_level_at_the_sampled_k_points_from_the_vacuum_eV": {"r²SCAN+rVV10": [-4.54, -2.73]}, "atoms_around_the_adatom_A": "Mn 0.00 0.00 0.00; O -0.60 0.57 -3.63; O -1.11 -2.01 -3.47; O 1.51 -1.90 -3.39; Si -1.64 -0.59 -4.03; O 2.57 1.18 -3.47; O 0.59 2.88 -3.40"}, "other site 2": {"energy_over_the_lowest_site_eV": 0.013, "nearest_neighbours_A": "1 O at 3.71, 1 O at 4.22, 1 Si at 4.41, 1 O at 4.45, 1 Si at 4.48, 1 O at 4.50, 2 O at 4.55, 1 O at 4.59", "height_over_the_clean_slab's_outermost_atom_A": 3.44, "most_displaced_atom_of_the_slab": "O, by 0.02 Å", "adatom's_Bader_charge_e": 0.04, "adatom's_Hirshfeld_moment_muB": 5.02, "cell's_moment_muB": 5.0, "highest_filled_and_lowest_empty_level_at_the_sampled_k_points_from_the_vacuum_eV": {"r²SCAN+rVV10": [-4.55, -2.74]}, "atoms_around_the_adatom_A": "Mn 0.00 0.00 0.00; O -0.42 0.01 -3.69; O 0.76 2.32 -3.44; Si -0.51 1.56 -4.09; O -0.93 -2.56 -3.52; Si -1.46 -1.15 -4.07; O 2.75 0.62 -3.51"}}, "in_the_other_searches": {"rev-vdW-DF2": {"lowest site": {"nearest_neighbours_A": "1 O at 3.71, 1 O at 3.76, 1 O at 3.81, 1 O at 4.32, 1 O at 4.41, 1 O at 4.61, 2 Si at 4.70, 1 Si at 4.71", "size_of_the_adatom's_moment_muB": 5.01}}, "PBEsol": {"lowest site": {"nearest_neighbours_A": "1 O at 3.65, 1 O at 3.73, 1 O at 3.78, 1 O at 4.30, 1 O at 4.34, 1 O at 4.56", "size_of_the_adatom's_moment_muB": 5.01}}}, "clean_surface": {"band_edges_on_a_Γ_centred_3x3_mesh_from_the_vacuum_eV": {"r²SCAN+rVV10": [-8.75, -2.25], "HSE06+D3(BJ)": [-9.68, -1.99]}, "the_same_at_the_k_points_of_the_adatom's_runs,_which_can_miss_the_edges": {"r²SCAN+rVV10": [-8.75, -2.25], "HSE06+D3(BJ)": [-9.68, -1.99]}}, "free_atom": {"moment_muB": {"r²SCAN+rVV10": 5.0, "rev-vdW-DF2": 5.0, "PBEsol": 5.0, "HSE06+D3(BJ)": 5.0}}, "notes_on_the_results": {"doubts": ["The search in r²SCAN+rVV10 ended with a site or path that DFT hadn't converged and that might change a barrier."]}, "run_times": ["r²SCAN+rVV10 relaxation of a clean slab (126 atoms): 133 s on 16 vCPUs (AMD EPYC).", "search for sites and paths on the learned potential PET-OMat-S v1.0.0 (127 atoms): 890 s on 8 vCPUs (AMD EPYC).", "r²SCAN+rVV10 single points that steer the search in the DFT code, 48 runs (127 atoms): 71 to 351 s each on 16 vCPUs (AMD EPYC, Intel Xeon).", "search for sites and paths on the learned potential PET-OMat-S v1.0.0, corrected to the DFT points so far, 35 runs (127 atoms): 1,392 to 14,387 s each on 8 vCPUs (AMD EPYC, Intel Xeon).", "r²SCAN+rVV10 points that settle a minimum, and its search for lower states, in the DFT code, 10 runs (127 atoms): 539 to 2,801 s each on 16 vCPUs (AMD EPYC, Intel Xeon).", "r²SCAN+rVV10 points that settle a saddle, and its search for lower states, in the DFT code, 37 runs (127 atoms): 208 to 9,899 s each on 16 vCPUs (AMD EPYC, Intel Xeon).", "r²SCAN+rVV10 single point of a clean slab, with the search for lower states, in the DFT code (126 atoms): 94 s on 16 vCPUs (AMD EPYC).", "r²SCAN+rVV10 states of a free atom in the DFT code (1 atoms): 38 s on 8 vCPUs (AMD EPYC).", "r²SCAN+rVV10 single point of a clean slab, for its band edges, in the DFT code (126 atoms): 9 s on one H200.", "rev-vdW-DF2 relaxation of a clean slab, 2 runs (126 atoms): 51 to 111 s each on 16 vCPUs (AMD EPYC).", "rev-vdW-DF2 single point of a clean slab, with the search for lower states, in the DFT code (126 atoms): 117 s on 16 vCPUs (AMD EPYC).", "rev-vdW-DF2 states of a free atom in the DFT code (1 atoms): 78 s on 8 vCPUs (Intel Xeon).", "rev-vdW-DF2 points that settle a minimum, and its search for lower states, in the DFT code, 12 runs (127 atoms): 148 to 2,015 s each on 16 vCPUs (AMD EPYC, Intel Xeon, Intel Xeon 6975P-C).", "rev-vdW-DF2 single points that steer the search in the DFT code, 48 runs (127 atoms): 64 to 541 s each on 16 vCPUs (AMD EPYC, Intel Xeon).", "rev-vdW-DF2 points that settle a saddle, and its search for lower states, in the DFT code, 46 runs (127 atoms): 146 to 7,489 s each on 16 vCPUs (AMD EPYC, AMD EPYC 9755, Intel Xeon, Intel Xeon 6975P-C).", "search for sites and paths on the learned potential PET-OMat-S v1.0.0, corrected to the DFT points so far, 3 runs (127 atoms): 1,497 to 1,863 s each on 16 vCPUs (AMD EPYC, Intel Xeon).", "PBEsol relaxation of a clean slab, 2 runs (126 atoms): 35 to 86 s each on 16 vCPUs (AMD EPYC).", "PBEsol single point of a clean slab, with the search for lower states, in the DFT code (126 atoms): 106 s on 16 vCPUs (AMD EPYC).", "PBEsol states of a free atom in the DFT code (1 atoms): 24 s on 8 vCPUs (Intel Xeon).", "PBEsol points that settle a minimum, and its search for lower states, in the DFT code, 12 runs (127 atoms): 150 to 1,515 s each on 16 vCPUs (AMD EPYC, AMD EPYC 9755, Intel Xeon).", "PBEsol single points that steer the search in the DFT code, 42 runs (127 atoms): 56 to 426 s each on 16 vCPUs (AMD EPYC, Intel Xeon, Intel Xeon 6975P-C, Intel Xeon Platinum 8488C).", "PBEsol points that settle a saddle, and its search for lower states, in the DFT code, 50 runs (127 atoms): 142 to 4,583 s each on 16 vCPUs (AMD EPYC, AMD EPYC 9755, Intel Xeon, Intel Xeon 6975P-C, Intel Xeon Platinum 8259CL).", "HSE06+D3(BJ) single point of a clean slab, with the search for lower states, in the DFT code (126 atoms): 33 s on one H200.", "HSE06+D3(BJ) states of a free atom in the DFT code (1 atoms): 58 s on 8 vCPUs (Intel Xeon).", "HSE06+D3(BJ) single point of a clean slab, for its band edges, in the DFT code (126 atoms): 13 s on one H100.", "HSE06+D3(BJ) single points, with the search for lower states, in the DFT code (127 atoms): 37 s on one H100."]}